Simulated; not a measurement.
{"formula": "Cu2Sc2O5", "space_group": "Pna2_1", "property": "relaxed structure and formation energy", "method": {"name": "r²SCAN", "program": "dft", "known_error": "On oxides and halides in our tests, it missed measured formation enthalpies by 0.07 eV per atom and volumes by 1% on average. Its competing phases and elements may have used one too. Put on one zero, their energies agreed within 0.13 meV per atom in nine of ten, but about one magnetic run in fifty ended in another state."}, "notes": ["A learned potential took the relaxation's first steps, and DFT finished it. No distortion of lower symmetry was looked for, except any that an order of spins or orbitals brings, so the crystal may be unstable against one.", "The hull is built from a list of measured and predicted phases of these elements, in the same method. Most of those were relaxed by a learned potential and then loosely by DFT, which in a few left the potential's cell as it was.", "In our tests the cohesive energies of 22 transition metals missed by 0.4 eV per atom on average, and a compound carries its elements' errors in proportion.", "A label such as Cu1 counts that element's sites, in the structure's order.", "The formation energy is relative to fcc Cu, hcp Sc (ferromagnetic in r²SCAN, unlike the real metal; the moments lower that metal by about 40 meV per Sc atom) and O₂ molecules.", "r²SCAN can choose the wrong magnetic order, or give one to a crystal that really has none."], "caution": "Some of these results are doubtful; see the notes after them.", "values": {"formation_energy_eV_per_atom": -2.445, "energy_above_hull_meV_per_atom": 40, "cohesive_energy_eV_per_atom": 5.78, "band_gap_eV": 1.35, "gap_is_direct": false, "least_direct_gap_eV": 1.41, "density_g_per_cm3": 4.89, "volume_Å3_per_atom": 11.21, "magnetic_order": "antiferromagnetic", "kind_of_order_is_decided_in_this_method": true, "net_moment_μB_per_formula_unit": 0.0, "dimensions_of_bonding": 3, "is_polar": true, "nearest_neighbours_Å": {"Cu–O": 1.92, "Sc–O": 2.07}, "neighbours": {"Cu1 and Cu2": "5 O (4 at 1.92 to 1.97 and 1 at 2.56 to 2.59 Å)", "Sc1 and Sc2": "6 O at 2.07 to 2.19 Å [ScO₆ octahedron, angles 78 to 108°]", "O1 and O5": "2 Cu at 1.92 to 1.97 Å and 2 Sc at 2.10 to 2.13 Å", "O2 and O4": "1 Cu at 1.96 Å and 3 Sc at 2.07 to 2.17 Å", "O3": "4 Cu (2 at 1.94 to 1.95 and 2 at 2.56 to 2.59 Å, the nearest two 106° apart) and 2 Sc at 2.19 Å"}, "shortest_distances_of_other_pairs_Å": {"Cu–Cu": 2.81, "Cu–Sc": 3.0, "Sc–Sc": 3.22}, "lowest_mixture_of_other_formulas": [{"formula": "Sc2O3", "space_group": "Ia-3", "share_of_atoms": 0.556, "formation_energy_eV_per_atom": -3.857, "structure_is_from": "the Materials Project"}, {"formula": "CuO", "space_group": "C2/c", "share_of_atoms": 0.444, "formation_energy_eV_per_atom": -0.771, "structure_is_from": "the Materials Project"}], "energy_above_that_mixture_meV_per_atom": 40}, "measured": ["Measured at an unlisted temperature: a = 10.452 Å, b = 3.220 Å and c = 12.041 Å (Zeitschrift für Naturforschung B 32, 1123, 1977; COD 2002327). The relaxed volume is 0.4% smaller. In the measured cell, the relaxed fractional coordinates put every atom within 0.09 Å of its measured place.", "Measured: volume 11.26 Å³/atom (diffraction)."], "structure": {"cell": {"a": 10.438, "b": 3.217, "c": 12.016}, "sites": [["Cu", "4a", 0.0095, 0.1559, 0], ["Cu", "4a", 0.2398, 0.3513, 0.1098], ["Sc", "4a", 0.0397, 0.2828, 0.7202], ["Sc", "4a", 0.2105, 0.2831, 0.3901], ["O", "4a", 0.0682, 0.2161, 0.1546], ["O", "4a", 0.0799, 0.7736, 0.3574], ["O", "4a", 0.1247, 0.2101, 0.5549], ["O", "4a", 0.1703, 0.7855, 0.7523], ["O", "4a", 0.1812, 0.2895, 0.9549]], "relaxed_in": "r²SCAN", "before_relaxation": {"source": "a measured one from the Crystallography Open Database", "space_group": "Pna2_1", "cell": {"a": 10.452, "b": 3.22, "c": 12.041}, "sites": [["Cu", "4a", 0.0082, 0.1644, 0], ["Cu", "4a", 0.241, 0.3435, 0.1083], ["Sc", "4a", 0.0391, 0.28, 0.7196], ["Sc", "4a", 0.2107, 0.2794, 0.3893], ["O", "4a", 0.068, 0.222, 0.1583], ["O", "4a", 0.08, 0.769, 0.3583], ["O", "4a", 0.126, 0.227, 0.5493], ["O", "4a", 0.169, 0.788, 0.7513], ["O", "4a", 0.18, 0.29, 0.9573]]}}, "notes_on_the_results": {"notes": ["Through its 5 O, each Cu shares edges with 2 Cu and 4 Sc, and corners with 4 Cu (Cu–O–Cu 89 to 164°) and 3 Sc. Through its 6 O, each Sc shares edges with 4 Cu and 2 Sc, and corners with 3 Cu and 5 Sc (Sc–O–Sc 118 to 168°).", "Learned potentials relaxed some other structures of this formula and put them higher, and DFT didn't calculate them. The nearest is in space group Pm, and is estimated to lie about 85 meV per atom higher.", "The relaxed crystal is itself among the listed phases, one from the Materials Project, and the Materials Project or the COD lists a sample in its space group.", "The band gap is indirect, from the zone-boundary point k = (0, 0, 0.5) to a point near k = (0, 0.45, 0.44). The least direct gap lies at a point near k = (0, 0.45, 0.44). Here k is in the reciprocal axes of the conventional cell.", "Without a U, the gap in r²SCAN of a compound with moments on an open d shell can be several times too narrow."]}, "run_times": {"relaxation_and_ground_state": ["The learned potential PET-MAD, first guess at the structure, which DFT may not use (36 atoms): 16 s on 4 vCPUs (AMD EPYC).", "r²SCAN single point, 5 runs (36 atoms): from 25 s (24 k-points, light settings) to 4.6 min (108 k-points, spin-polarised) on 4 vCPUs, summing to 7.4 min.", "r²SCAN single point, 45 runs (spin-polarised, light settings): from 14 s (36 atoms, 24 k-points) to 41 s (72 atoms, 12 k-points) on 16 vCPUs, summing to 17 min.", "r²SCAN single point (36 atoms, 108 k-points, spin-polarised): 4 s on one H100 GPU.", "r²SCAN relaxation (36 atoms, 24 k-points, spin-polarised, 5 steps): 5 s on one H100 GPU.", "r²SCAN single point with band energies, 2 runs (36 atoms, 108 k-points, spin-polarised): 1.9 min (bands at 55 k-points) and 2.0 min (bands at 73 k-points) on 16 vCPUs (AMD EPYC).", "Together these used 6.0 vCPU-hours and 9 s of an H100."]}}